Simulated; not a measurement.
{"formula": "Cu2HfTe3", "space_group": "C2/m", "property": "point defect", "of": {"defect": "interstitial Hf"}, "method": {"name": "HSE06 supercell at one k-point, with the atoms held where r²SCAN left them after a search in PBEsol, and corrected for its size", "program": "VASP 6.6.1, with our DFT code for the band gap and the permittivities, and pydefect 0.10.1 for the correction", "known_error": "This sort of defect wasn't checked systematically, but donors' levels deeper than 0.1 eV were 0.3 eV from measured ones on average, and anion vacancies' 0.5 eV."}, "notes": ["Charges from +4 to +2 were calculated, in a supercell of 48 atoms whose images lie 11.0 Å apart. There, at one mean-value k-point, away from Γ, VASP relaxed eight defect structures with PBEsol, and then, with r²SCAN, the best at each charge that the defect held. A relaxation stops, often at its first step in the second functional, once it is predicted to gain under 4 meV more in the first or 8 meV in the second, and that gain is counted. One that runs out of steps may have up to 50 meV left. The size correction (after Kumagai and Oba) uses a static permittivity of 11 to 22 by axis, from our DFT code's perturbation theory with r²SCAN. That functional gives this crystal a direct gap of only 0.42 eV, so the permittivity is a rough one, from a coarse k-mesh that avoids the points of high symmetry.", "Each charge's spin was chosen at a k-point that splits degenerate levels, and in PBEsol unless another came close there, so a higher one may be the true one. Only its likeliest places were calculated, so a lower one may have been missed. Only the nearest neighbours are listed, so longer bonds may be left out.", "The remaining notes are on the crystal's structure and ground state.", "The ground state's two gaps alone don't show whether spin–orbit coupling has inverted the bands.", "r²SCAN puts Cu's and Ag's filled d levels too high, so such a compound's gap is typically 0.6 to 1.1 eV too narrow, and can close."], "caution": "Some of these results are doubtful; see the notes after them.", "values": {"host_band_gap_eV": 0.55}, "structure": {"cell": {"a": 20.421, "b": 4.079, "c": 7.314, "beta": 98.89}, "sites": [["Cu", "4i", 0.0487, 0, 0.1492], ["Cu", "4i", 0.2859, 0, 0.5752], ["Hf", "4i", 0.3535, 0, 0.9469], ["Te", "4i", 0.0807, 0, 0.8226], ["Te", "4i", 0.2496, 0, 0.2176], ["Te", "4i", 0.4152, 0, 0.6389]], "relaxed_in": "r²SCAN", "starting_structure": "a measured one from the Crystallography Open Database"}, "ground_state": {"method": "r²SCAN", "program": "our DFT code", "energy_above_hull_meV_per_atom": 0, "magnetic_order": "none"}, "notes_on_the_results": {"notes": ["VASP then ran HSE06 on three of the defect's structures and on the perfect cell, with the atoms held. Those are the states that were stable in r²SCAN or might become so, with any other spin that lay lowest in PBEsol but that neither of the two could hold, and the hybrid hasn't tested any other charge. The valence-band top is the perfect cell's highest level, moved by r²SCAN's step from its k-point to the true top, and the gap of 0.5 eV is HSE06's by our DFT code. These values leave out spin–orbit coupling, which narrows the ground state's gap by 0.10 eV.", "The study in r²SCAN has these doubts. No charge more negative than +1 was calculated. The defect may rearrange again to take more carriers, so which of those are stable isn't known. The hybrid ran only on its structures, so a level beside a charge of 0 isn't settled here either.", "A carrier that is widely spread in r²SCAN isn't shown to be localised in the hybrid. In so small a cell its exchange with itself and the size correction then make its level too deep, so that isn't settled.", "As the Fermi level rises through the gap, the defect's charge seems to go from +3 to +1, then 0. (+3/+1) isn't settled, and came out 0.39 eV above the valence-band top and 0.15 eV below the conduction-band bottom. It takes more than one electron at once, but there the charge +2 lies 0.08 eV higher, so near that a negative U isn't shown. (+1/0) is shallow: no supercell had that charge, and a hydrogen-like model with a calculated band mass of 0.93 free-electron masses binds it by roughly 0.057 eV. No negative state was found to be stable in the gap.", "Counting from the valence-band top, the study from r²SCAN's energies, in the same gap, has (+3/+1) at 0.39 eV; (+1/0) shallow, about 0.057 eV from the conduction-band bottom by a hydrogen-like model. Not all of that study's levels are settled.", "At a charge of +3, with one unpaired electron and 60% of the atoms' spin on one Hf, it has 6 Te at 2.81 to 2.95 Å and 2 Cu at 2.90 Å. At a charge of +2, it has 6 Te at 2.81 to 2.94 Å and 2 Cu at 2.88 Å.", "Where Hf has a partly filled d or f shell, its levels are less sure, since its structures and spins come from semilocal functionals, and a hybrid too can misplace such a shell. No run was made at a charge of +1 and 0, so a deeper state there isn't ruled out. No run was made at a negative charge, since the search stops where PBEsol shows no level of the defect's own for more electrons, so such a state isn't ruled out."]}, "run_times": {"this_property": ["Our DFT code, r²SCAN single point (12 atoms, 36 k-points): 8 s on 4 vCPUs (AMD EPYC 9R45).", "Our DFT code, HSE06 single point with band energies, 3 runs (12 atoms, 64 k-points): from 3.5 min (bands at 3 k-points) to 6.2 min (bands at 10 k-points) on 16 vCPUs (AMD EPYC), summing to 15 min.", "Our DFT code, HSE06 single point (12 atoms, 64 k-points): 3.0 min on 16 vCPUs (AMD EPYC).", "Our DFT code, r²SCAN single point with band energies (12 atoms, 80 k-points, bands at 4 k-points): 13 s on 4 vCPUs (Intel Xeon 6975P-C).", "Our DFT code, r²SCAN DFPT permittivity and Born charges with their ground state (12 atoms, 36 k-points): 3.2 min on 16 vCPUs (AMD EPYC).", "Our DFT code, r²SCAN DFPT Γ-point phonons with their ground state (12 atoms, 36 k-points): 29 min on 16 vCPUs (Intel Xeon).", "pydefect, finite-size charge corrections, 15 runs: 2 to 3 s each on 4 vCPUs (AMD EPYC), summing to 38 s.", "Its runs, timed or not, include those on the perfect crystal, and the semilocal search for the defect's structures."]}}